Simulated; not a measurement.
{"formula": "Zr2Cu2Zn15", "space_group": "R-3m", "property": "electric field gradients and quadrupole couplings", "method": {"name": "r²SCAN", "program": "dft", "known_error": "In our tests on 74 crystals, 83 quadrupole couplings of various elements lay typically 10% from the measured ones, and within 25% four times in five, though small ones can be far off."}, "notes": ["The gradients are for atoms at rest. Vzz is the tensor's principal value of largest size. A coupling is the size of eQVzz/h, for the isotope's tabulated quadrupole moment Q (Stone, IAEA, INDC(NDS)-0833, 2021). A site's number counts its element's sites in the structure's order."], "caution": "Some of these results are doubtful; see the notes after them.", "structure": {"cell": {"a": 8.632, "c": 12.73}, "sites": [["Zr", "6c", 0, 0, 0.3341], ["Cu", "6c", 0, 0, 0.1015], ["Zn", "9d", 0.5, 0, 0.5], ["Zn", "18f", 0.2947, 0, 0], ["Zn", "18h", 0.1627, 0.8373, 0.4837]], "relaxed_in": "r²SCAN", "starting_structure": "a calculated one from the Alexandria database"}, "values": {"sites": {"Zr": {"Vzz_1e21_V_per_m2": -0.55, "asymmetry": 0.0, "isotope": "91Zr", "quadrupole_coupling_size_MHz": 2.36, "highest_NQR_line_MHz": 0.708}, "Cu": {"Vzz_1e21_V_per_m2": -2.25, "asymmetry": 0.0, "Vzz_axis": "along c (towards a neighbouring Cu)", "isotope": "63Cu", "quadrupole_coupling_size_MHz": 12.0, "highest_NQR_line_MHz": 5.99}, "Zn1": {"Vzz_1e21_V_per_m2": 0.61, "asymmetry": 0.68, "isotope": "67Zn", "quadrupole_coupling_size_MHz": 1.81, "highest_NQR_line_MHz": 0.505}, "Zn2": {"Vzz_1e21_V_per_m2": -2.88, "asymmetry": 0.28, "isotope": "67Zn", "quadrupole_coupling_size_MHz": 8.48, "highest_NQR_line_MHz": 2.51}, "Zn3": {"Vzz_1e21_V_per_m2": 1.97, "asymmetry": 0.11, "isotope": "67Zn", "quadrupole_coupling_size_MHz": 5.81, "highest_NQR_line_MHz": 1.74}}}, "ground_state": {"method": "r²SCAN", "program": "dft", "energy_above_hull_meV_per_atom": 21, "magnetic_order": "none"}, "notes_on_the_results": {"notes": ["By Löwdin's projections, Cu's d orbitals hold 9.80 electrons, and dxy + dx²−y² − (dxz + dyz)/2 − dz² is 0.00, with z along the axis of Vzz. These counts move charge from anions to cations, so they compare only between sites with like neighbours, and to about 0.03 electron. A positive imbalance makes Vzz more positive, but uneven p orbitals, which aren't counted, often outweigh it.", "At Zr, Zn1, Zn2 and Zn3, a coarser mesh of k-points may change the gradient by up to a quarter, or by 0.04 × 10²¹ V/m² where it is small."]}, "run_times": {"this_property": ["r²SCAN single point with electric field gradients, 2 runs (19 atoms): 16 s (400 k-points) and 32 s (864 k-points) on 16 vCPUs (AMD EPYC).", "r²SCAN single point (19 atoms, 400 k-points): 22 s on 16 vCPUs (AMD EPYC).", "Together these used 19 vCPU-minutes."]}}